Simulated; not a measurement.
{"formula": "Sc2Mo4Cu3C3", "space_group": "C2/c", "property": "Bader charges", "method": {"name": "r²SCAN, with Bader's analysis of the density", "program": "our DFT code", "known_error": "In our tests on over 100 crystals, our DFT code's and VASP's mean charges of an element differed by 0.01 e in the median, and by about 0.3 e at most, in perchlorates, where our DFT code's match a calculation with all the electrons."}, "notes": ["Sites are numbered by element in the order of the structure's list, and are given only where an element's atoms differ by 0.05 e or more.", "A Bader charge is not an oxidation state: in a salt it's usually smaller, and in an alloy it also counts how the atoms share the space.", "Our own script averages the atoms' charges, and gives any maximum of the density on a bond between two like atoms of a non-metal or metalloid to those atoms.", "Electrons between the atoms, as in an electride, count as an atom's unless the density has a maximum there."], "values": {"mean_charges_e": {"Sc": 1.63, "Mo": 0.84, "Cu": -0.62, "C": -1.59}, "charges_of_unlike_sites_e": {"C1": -1.62, "C2": -1.57}, "mean_basin_volumes_Å3": {"Sc": 10.8, "Mo": 14.3, "Cu": 16.7, "C": 10.6}}, "structure": {"cell": {"a": 9.183, "b": 5.312, "c": 13.563, "beta": 103.91}, "sites": [["Sc", "8f", 0.0395, 0.0813, 0.8839], ["Mo", "8f", 0.1116, 0.4038, 0.0821], ["Mo", "8f", 0.2276, 0.4215, 0.4178], ["Cu", "4e", 0, 0.4226, 0.25], ["Cu", "8f", 0.2434, 0.1552, 0.2526], ["C", "4c", 0.25, 0.25, 0], ["C", "8f", 0.0844, 0.2529, 0.4999]], "relaxed_in": "r²SCAN", "starting_structure": "a calculated one from the Open Quantum Materials Database"}, "ground_state": {"method": "r²SCAN", "program": "our DFT code", "energy_above_hull_meV_per_atom": 80, "magnetic_order": "none"}, "run_times": {"this_property": ["Our DFT code, r²SCAN single point with Bader charges (24 atoms, 300 k-points): 70 s on 16 vCPUs (Intel Xeon)."]}}